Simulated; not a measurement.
{"formula": "Eu2PI", "space_group": "R-3m", "property": "magnetic ground state among collinear orders", "method": {"name": "r²SCAN+rVV10", "program": "dft", "known_error": "On compounds whose moments are Eu's in our tests, it told rightly whether a magnet has a net moment or is an antiferromagnet in 40 of 65, gave a net moment to 25 of the 51 antiferromagnets, and gave moments to all 6 that have no magnetic order. Its competing phases and elements may have used one too. Put on one zero, their energies agreed within 0.13 meV per atom in nine of ten, but about one magnetic run in fifty ended in another state."}, "notes": ["The moments are spins alone, and a site's is that within a sphere whose radius is about 0.4 of its atom's shortest bond.", "The values with spin–orbit coupling rest on a further run, with no atom moved and the spins started along c. All the others leave it out.", "The polarisation is averaged over about 0.1 eV.", "r²SCAN can make the volume of a compound of divalent Eu 5% too small."], "caution": "Some of these results are doubtful; see the notes after them.", "values": {"magnetic_order": "ferromagnetic", "kind_of_order_is_decided_in_this_method": false, "net_moment_μB_per_formula_unit": 14.0, "magnetisation_T": 1.32, "site_moments_μB": {"Eu": 6.8, "P": -0.12}, "spin_polarisation_at_fermi_level_percent": 99, "whole_band_gap_of_the_insulating_spin_eV": 1.81, "with_spin_orbit": {"sizes_of_spin_moments_μB": {"Eu": 6.76}, "net_spin_moment_μB_per_formula_unit": 13.95}, "without_it_on_the_same_k_points": {"sizes_of_spin_moments_μB": {"Eu": 6.8}, "net_spin_moment_μB_per_formula_unit": 14.0}, "list_of_orders": [{"order": "parallel spins", "energy_meV_per_magnetic_atom": 0}, {"order": "spins opposed in none of the Eu–Eu pairs at 3.93 Å, all at 5.18 Å and all at 6.77 Å", "energy_meV_per_magnetic_atom": 3.1}, {"order": "spins opposed in 1/6 of the Eu–Eu pairs at 3.93 Å, 1/6 at 5.18 Å and half at 6.77 Å", "energy_meV_per_magnetic_atom": 11.2}, {"order": "spins opposed in all of the Eu–Eu pairs at 3.93 Å, none at 5.18 Å and none at 6.77 Å", "energy_meV_per_magnetic_atom": 14.0}]}, "structure": {"cell": {"a": 4.354, "c": 22.654}, "sites": [["Eu", "6c", 0, 0, 0.2666], ["P", "3a", 0, 0, 0], ["I", "3b", 0, 0, 0.5]], "relaxed_in": "r²SCAN+rVV10", "starting_structure": "a measured one from the Crystallography Open Database"}, "ground_state": {"method": "r²SCAN+rVV10", "program": "dft", "energy_above_hull_meV_per_atom": 0}, "notes_on_the_results": {"notes": ["By their coarse meshes of k-points, the list's energies can be several meV off.", "Its volume ends 6% smaller than in the measured structure from which it began, which is beyond the usual error.", "The magnetic order is undecided, since the lowest states are too close to rank with confidence. One of them has opposed spins and no net moment, and the values are for another. The pairs that I bridges at over 140° are Eu–I–Eu at 6.77 Å (180°).", "This is the lowest state found from nine collinear starts. The list's distances and energies, per Eu, are from rougher runs with fewer k-points, on the structure relaxed from parallel spins. With the full k-points, and relaxed only where that promised a gain, the best other state lies 3.4 meV per Eu higher. The list leaves out further states, from +16.2 up.", "It is a half-metal, with its gap in the minority spin. r²SCAN puts europium's filled 4f states too high, which often closes a gap, and then makes its magnetic order and spin polarisation unreliable. In that functional the crystal's electrons nearly fill whole bands, so the real one may well be a semiconductor.", "Spin–orbit coupling takes the ground state's density of states at the Fermi level from 0.41 to 0.97 per eV per atom. So large a change may come from a sharp peak, and is then unreliable.", "r²SCAN+rVV10 can choose the wrong magnetic order in a metal."]}}